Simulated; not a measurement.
{"formula": "La5Fe2Al3", "space_group": "Cmcm", "property": "altermagnetism and spin splitting", "method": {"name": "r²SCAN", "program": "dft", "known_error": "Its classing of a given order agreed with a second analysis for all 137 antiferromagnets in our tests, so it is as sure as the calculated order and structure."}, "notes": ["The remaining notes are on the crystal's structure and ground state.", "r²SCAN puts the magnetic metals Cr, Fe and Co too low in energy beside many of their compounds, so one that has been made can seem unstable, most of all where that element is among its competing phases.", "r²SCAN can give a metal moments that are too large, or that the real one lacks, and can choose the wrong order."], "caution": "The crystal's structure or ground state is in some doubt; see the notes after the results.", "values": {"is_altermagnet": false, "largest_spin_moment_within_a_sphere_μB": 2.43, "best_other_order_less_best_altermagnet_meV_per_magnetic_atom": -5.0}, "structure": {"cell": {"a": 14.574, "b": 6.965, "c": 10.474}, "sites": [["La", "4c", 0, 0.1361, 0.25], ["La", "8e", 0.3773, 0, 0], ["La", "8g", 0.2146, 0.747, 0.25], ["Fe", "8f", 0, 0.1511, 0.5505], ["Al", "4c", 0, 0.6402, 0.25], ["Al", "8e", 0.1536, 0, 0]], "relaxed_in": "r²SCAN", "starting_structure": "a guess, made by putting other elements into another crystal's structure, and relaxing or resizing it with learned potentials"}, "ground_state": {"method": "r²SCAN", "program": "dft", "energy_above_hull_meV_per_atom": 97, "magnetic_order": "antiferromagnetic"}, "notes_on_the_results": {"notes": ["In the calculated order, spins are parallel out to 2.35 Å, and opposed in all of the Fe–Fe pairs at 4.18 Å and in all at 4.97 Å. The real crystal's pattern can be another.", "It isn't an altermagnet, since a translation takes one spin's atoms to the other's, which makes the two spins' bands the same at every k-point. Of the orders that were searched, the best altermagnet lies 5 meV per Fe higher.", "The remaining notes are on the crystal's structure and ground state.", "In its magnetic order, a distortion strains the crystal by up to 0.3% and shifts atoms by up to 0.03 Å, which is averaged out in the structure that is given."]}}